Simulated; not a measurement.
{"title": "Ge₂H₆(g) → Ge₂H₅* + H*, at the two atoms of one dimer (bare Ge and bare Ge) on otherwise H-covered Ge(001)-2×1", "sort": "dissociative adsorption", "process": "epitaxy on Ge from the vapour, or its doping, pretreatment or contamination", "equation": "Ge₂H₆(g) → Ge₂H₅* + H*", "surface": "H-covered Ge(001)-2×1: rows of dimers, eight to a cell. Each dangling bond bears H, except at the reacting site. The site is the two atoms of one dimer (Ge and Ge), which are bare. What it costs to uncover a site isn't counted. In the equation, * marks a group on the surface.", "molecules": ["digermane"], "series": [{"series": "dissociative adsorption, as the reaction changes (crystal: Ge; face: (001)-2×1; cover of the other sites: H; at the two atoms of one dimer (bare Ge and bare Ge))", "what_changes": "the reaction", "here": "Ge₂H₆(g) → Ge₂H₅* + H*"}, {"series": "dissociative adsorption, as the crystal changes (reaction: Ge₂H₆(g) → Ge₂H₅* + H*; face: (001)-2×1; cover of the other sites: H; site: the two atoms of one dimer)", "what_changes": "the crystal", "here": "Ge, at the two atoms of one dimer (bare Ge and bare Ge)"}, {"series": "dissociative adsorption, as the cover of the other sites changes (reaction: Ge₂H₆(g) → Ge₂H₅* + H*; crystal: Ge; face: (001)-2×1; at the two atoms of one dimer (bare Ge and bare Ge))", "what_changes": "the cover of the other sites", "here": "H"}, {"series": "dissociative adsorption, as the face changes (reaction: Ge₂H₆(g) → Ge₂H₅* + H*; crystal: Ge; cover of the other sites: H)", "what_changes": "the face", "here": "(001)-2×1, at the two atoms of one dimer (bare Ge and bare Ge)"}, {"series": "dissociative adsorption, as the site's atoms change (reaction: Ge₂H₆(g) → Ge₂H₅* + H*; crystal: Ge; face: (001)-2×1; cover of the other sites: H; site: the two atoms of one dimer)", "what_changes": "the site's atoms", "here": "at the two atoms of one dimer (bare Ge and bare Ge)"}], "method": {"slab": "The slab has 7 atomic layers, and was built at the bulk's r²SCAN+rVV10 lattice constants. Its lowest two layers are held, as is the underside's ending of H. The top's reconstruction and cover were chosen, and weren't tested against others. For this record DFT relaxed all but the 64 held atoms of the slab's 158 (Ge₁₁₂H₄₆), in a periodic cell of 16.00 by 16.00 Å at 90° (2.56 nm²) that is 27.5 Å high.", "dft": "Plane-wave PAW DFT in our DFT code, with a cutoff of 510 eV (around which the plane waves fade out), the single k-point (0.25, 0.25), Gaussian smearing of 0.02 eV and a dipole correction. Each gas is one molecule in a box, at the same cutoff. Structures were converged on r²SCAN+rVV10's own forces, to 0.03 eV/Å unless a doubt says otherwise, by our optimiser, in which a learned potential only chooses the next point. Each energy is then a single point with a search for lower electronic states, magnetic ones included. The values in HSE06-D3(BJ), rev-vdW-DF2 and RPBE are such single points on r²SCAN+rVV10's structures, and not those methods' own minima or saddles. RPBE has no dispersion term, so can put a state that dispersion binds, as it does a large adsorbed molecule, far too high.", "search": "Paths were searched with the potential PET-MAD (PET-MAD-S 1.6, learned from r²SCAN without spin), with D3(BJ) added. From 2 choices of reacting atoms it relaxed 112 poses with the bonds half made, tried to climb from 19 of them to saddles, and drove the bonds from 10 other starts, and found 7 paths, repeats included. 3 of the lowest paths were then tried in DFT. The record gives one that runs downhill from the gas if there is one, and otherwise the lowest, preferring those without side reactions. Each saddle has a negative curvature in DFT, and was followed down on both sides. A lower path, or another reaction altogether, may exist. Any barrier between the gas and the path's start wasn't searched for in DFT.", "clusters": "A value “on a cluster” is the slab's in HSE06-D3(BJ), plus the named method's less HSE06-D3(BJ)'s on H18Ge11, which is cut from each structure around the reacting atoms, with H on its 12 cut bonds. A gas is its own cluster. Those runs are our DFT code's, all-electron and scalar-relativistic, with the functionals in x2c-TZVPPall with added diffuse functions, and with no counterpoise correction. Whatever the cluster leaves out, such as most of a molecule's binding by dispersion, stays the hybrid's. As a test of the cut, the change from r²SCAN+rVV10 to HSE06-D3(BJ) in the barrier differs by 0.07 eV between cluster and slab, or 14% of that value.", "zero_point_terms": "They are harmonic, from the vibrations of 14 atoms at and around the reacting bonds, with all the others held. Each is for r²SCAN+rVV10's own states, and needn't suit a method whose value is between others.", "warnings": "The optimiser's points go through the program's interface for dynamics, which can warn of a trajectory's energy whenever the search jumps to an unrelated structure. A real change of electronic state at a given structure shows against its single point, and is then listed as a doubt."}, "known_errors": ["This sort of step missed our check against measurements. Against 3 measured activation energies of hydrides' and HCl's sticking on Si(001) and Ge(001), with zero-point terms added and the lowest of our mechanisms for each, r²SCAN+rVV10 was off by 0.33 eV on average (98% of their mean size), and too low in each. On the same structures the error was 0.26 eV (77%) in HSE06-D3(BJ), 0.21 eV (62%) in rev-vdW-DF2, 0.19 eV (57%) in RPBE. An apparent activation energy of sticking is only a rough measure of the saddle's energy from the gas.", "In 94 random steps of this kind, a second search with two to four times the tries found a path more than 0.1 eV lower, or one with no barrier, in 6, where barriers averaged 1.0 eV. Six slower ones hadn't ended, and neither search can find a mechanism that wasn't among its routes.", "On our structures, mostly of non-metals, VASP's single points repeated 133 of r²SCAN+rVV10's barriers to 0.008 eV on average (1% of their mean size), and 159 reaction energies to 0.012 eV (1%). A finer k-mesh moved such values by under 0.01 eV on average (under 1%), and by 0.17 eV at most.", "Energies are electronic ones, extrapolated to no smearing, with no zero-point, thermal or entropy terms and no spin–orbit coupling. They hold for this slab and coverage, and the slab's size wasn't varied for this case."], "reacting_bonds": {"site_and_mechanism": "Ge₂H₅ goes to a surface Ge atom and H to the other", "bonds_to_form": ["Ge160–Ge12", "H161–Ge11"], "bonds_to_break": ["Ge160–H161"]}, "outcome": "One saddle was found on the path.", "values": [{"quantity": "barrier", "definition": "The energy of the saddle less that of the adsorbed complex. The path itself starts 0.08 eV above the latter, and no barrier between those two was calculated.", "eV": {"r²SCAN+rVV10": 0.54, "HSE06-D3(BJ)": 0.63, "rev-vdW-DF2": 0.6, "RPBE": 0.39, "ωB97M-V on a cluster": 0.79}, "agreement": "The slab's 3 methods with dispersion span 0.09 eV, or 17% of r²SCAN+rVV10's value.", "zero_point_term_to_add_eV": {"r²SCAN+rVV10": -0.04}}, {"quantity": "saddle's energy from the gas", "definition": "The energy of the saddle less that of the reactants apart. It's negative where the saddle lies below the gas's level.", "eV": {"r²SCAN+rVV10": 0.0, "HSE06-D3(BJ)": -0.11, "rev-vdW-DF2": 0.12, "RPBE": 0.64, "ωB97M-V on a cluster": 0.12}, "agreement": "The slab's 3 methods with dispersion disagree on the sign, and span 0.23 eV.", "zero_point_term_to_add_eV": {"r²SCAN+rVV10": -0.03}}, {"quantity": "reverse barrier", "definition": "The energy of the saddle less that of the path's end.", "eV": {"r²SCAN+rVV10": 2.01, "HSE06-D3(BJ)": 2.09, "rev-vdW-DF2": 1.74, "RPBE": 1.61, "ωB97M-V on a cluster": 2.3}, "agreement": "The slab's 3 methods with dispersion span 0.35 eV, or 17% of r²SCAN+rVV10's value.", "zero_point_term_to_add_eV": {"r²SCAN+rVV10": -0.06}}, {"quantity": "largest rise", "definition": "Each method's own largest rise from one state to a later one, between the reactants and the products, among the states that it calculated. In r²SCAN+rVV10 it's from the adsorbed complex to the saddle.", "eV": {"r²SCAN+rVV10": 0.54, "HSE06-D3(BJ)": 0.63, "rev-vdW-DF2": 0.6, "RPBE": 0.64, "ωB97M-V on a cluster": 0.79}, "agreement": "The slab's 3 methods with dispersion span 0.09 eV, or 17% of r²SCAN+rVV10's value.", "zero_point_term_to_add_eV": {"r²SCAN+rVV10": -0.04}}, {"quantity": "adsorption energy", "definition": "The energy of the adsorbed complex less that of the reactants apart. It's negative where the gas binds, before it reacts. Only places near the reacting sites were searched.", "eV": {"r²SCAN+rVV10": -0.54, "HSE06-D3(BJ)": -0.73, "rev-vdW-DF2": -0.48, "RPBE": 0.24, "ωB97M-V on a cluster": -0.67}, "agreement": "The slab's 3 methods with dispersion agree on the sign, and span 0.25 eV, or 46% of r²SCAN+rVV10's value. RPBE, without dispersion, has the opposite sign to r²SCAN+rVV10.", "zero_point_term_to_add_eV": {"r²SCAN+rVV10": 0.01}}, {"quantity": "reaction energy", "definition": "The energy of the path's end less that of the reactants apart. It's negative where the step releases energy. The product is the minimum in which this path ends, and may not be the lowest.", "eV": {"r²SCAN+rVV10": -2.02, "HSE06-D3(BJ)": -2.2, "rev-vdW-DF2": -1.62, "RPBE": -0.97, "ωB97M-V on a cluster": -2.17}, "agreement": "The slab's 3 methods with dispersion agree on the sign, and span 0.58 eV, or 29% of r²SCAN+rVV10's value. RPBE, without dispersion, has the same sign as r²SCAN+rVV10.", "zero_point_term_to_add_eV": {"r²SCAN+rVV10": 0.03}}], "rate_constants": {"about": "log₁₀ of rates in s⁻¹ over one saddle at one site, by harmonic transition-state theory. Each takes its method's energies, and r²SCAN+rVV10's quantum vibrations of the atoms that the zero-point terms cover, with those under 50 cm⁻¹ raised to that. The spread is that of the methods with dispersion. It isn't the whole error, since tunnelling, other paths, anharmonic motion and the other atoms' entropy are left out. None is given where a barrier is too low for the theory, or from a molecule that the method binds by under 3kT. They haven't been checked against measurements, and aren't rates of growth or etching.", "tables": [{"of": "From the gas over the saddle. It's for a free site and an ideal gas at 1 Torr, and holds while adsorbed molecules mostly desorb again. None is given where they would mostly fill the site.", "rates": [{"celsius": 300, "log10_per_second": {"r²SCAN+rVV10": 1.1, "HSE06-D3(BJ)": 2.0, "rev-vdW-DF2": 0.0, "RPBE": -4.5, "ωB97M-V on a cluster": 0.0}, "spread_in_decades": 2.0}, {"celsius": 400, "log10_per_second": {"r²SCAN+rVV10": 1.1, "HSE06-D3(BJ)": 1.9, "rev-vdW-DF2": 0.2, "RPBE": -3.6, "ωB97M-V on a cluster": 0.2}, "spread_in_decades": 1.7}, {"celsius": 500, "log10_per_second": {"r²SCAN+rVV10": 1.2, "HSE06-D3(BJ)": 1.9, "rev-vdW-DF2": 0.4, "RPBE": -2.9, "ωB97M-V on a cluster": 0.4}, "spread_in_decades": 1.5}]}, {"of": "From the adsorbed complex over the saddle. The molecule can desorb instead, so this doesn't rank gases by how readily they react.", "rates": [{"celsius": 300, "log10_per_second": {"r²SCAN+rVV10": 7.8, "HSE06-D3(BJ)": 7.1, "rev-vdW-DF2": 7.3, "RPBE": null, "ωB97M-V on a cluster": 5.7}, "spread_in_decades": 2.1}, {"celsius": 400, "log10_per_second": {"r²SCAN+rVV10": 8.5, "HSE06-D3(BJ)": 7.9, "rev-vdW-DF2": 8.0, "RPBE": null, "ωB97M-V on a cluster": 6.6}, "spread_in_decades": 1.9}, {"celsius": 500, "log10_per_second": {"r²SCAN+rVV10": 9.0, "HSE06-D3(BJ)": 8.4, "rev-vdW-DF2": 8.6, "RPBE": null, "ωB97M-V on a cluster": 7.4}, "spread_in_decades": 1.6}]}, {"of": "Backwards from the path's end over the saddle.", "rates": [{"celsius": 300, "log10_per_second": {"r²SCAN+rVV10": -4.2, "HSE06-D3(BJ)": -4.9, "rev-vdW-DF2": -1.7, "RPBE": -0.6, "ωB97M-V on a cluster": -6.6}, "spread_in_decades": 4.9}, {"celsius": 400, "log10_per_second": {"r²SCAN+rVV10": -1.6, "HSE06-D3(BJ)": -2.2, "rev-vdW-DF2": 0.5, "RPBE": 1.5, "ωB97M-V on a cluster": -3.7}, "spread_in_decades": 4.2}, {"celsius": 500, "log10_per_second": {"r²SCAN+rVV10": 0.3, "HSE06-D3(BJ)": -0.2, "rev-vdW-DF2": 2.1, "RPBE": 3.0, "ωB97M-V on a cluster": -1.5}, "spread_in_decades": 3.6}]}]}, "states": {"about": "All of these are r²SCAN+rVV10's, unless a key names another method. An atom's number is its place in the cell, and a bonded neighbour is any atom within about 1.3 times the sum of the covalent radii, which at a saddle can be a mere contact. Energies count from the surface before the step, with any arriving gas far away. An imaginary wavenumber is from DFT's curvature along a direction that the optimiser's model gave, so its size is a lower limit. Stiff vibrations are the harmonic ones above 1300 cm⁻¹, of the atoms around the reacting bonds alone. Bader's charges are left out where their basins were doubtful, and on a slab with covalent bonds between like atoms, where their signs can mislead. Löwdin's are on another scale, and are too positive by the electrons that their orbitals miss, as their mean shows. A slab's gap and edges are those of the whole thin slab at its k-points, surface states and underside included, so they aren't the material's own. Those points omit Γ, so they can overstate even the slab's gap, and serve only to compare states. Where a molecule has no bound empty level, its LUMO is a state of its box. The dipole is the whole cell's, and is positive where its positive end is on top.", "in_order": [{"state": "the surface before the step", "is": "a minimum", "bonded_neighbours_Å": {"Ge11": "Ge23 2.43, Ge27 2.44, Ge12 2.50", "Ge12": "Ge11 2.50, Ge28 2.52, Ge24 2.52"}, "loewdin_charges_e": {"Ge11": 0.21, "Ge12": -0.1, "mean of all atoms": 0.03}, "gap_eV": {"r²SCAN+rVV10": 1.12, "HSE06-D3(BJ)": 1.5}, "band_edges_from_the_vacuum_eV": {"r²SCAN+rVV10": {"highest_filled": -5.08, "lowest_empty": -3.97}, "HSE06-D3(BJ)": {"highest_filled": -5.24, "lowest_empty": -3.74}}, "dipole_e_Å": 0.15}, {"state": "the arriving gas", "is": "a molecule of Ge₂H₆", "lengths_Å": {"Ge160–H161": 1.52}, "stiff_vibrations_per_cm": [2136, 2141, 2145, 2146, 2155, 2156], "bonded_neighbours_Å": {"Ge160": "H162 1.52, H163 1.52, H161 1.52, Ge159 2.40", "H161": "Ge160 1.52"}, "loewdin_charges_e": {"Ge160": 0.28, "H161": -0.04, "mean of all atoms": 0.04}, "homo_lumo_gap_eV": {"r²SCAN+rVV10": 6.99, "HSE06-D3(BJ)": 7.16}}, {"state": "the adsorbed complex", "is": "a minimum off the path, the lowest that was found with the gas whole, which may lie at another site", "energy_eV": -0.54, "lengths_Å": {"Ge160–H161": 1.59, "H161–Ge11": 1.92, "Ge160–Ge11": 3.3}, "stiff_vibrations_per_cm": [1763, 2131, 2143, 2153, 2164, 2167], "bonded_neighbours_Å": {"Ge11": "H161 1.92, Ge23 2.45, Ge27 2.46, Ge12 2.55", "Ge160": "H163 1.52, H162 1.52, H161 1.59, Ge159 2.40", "H161": "Ge160 1.59, Ge11 1.92"}, "loewdin_charges_e": {"Ge11": 0.19, "Ge160": 0.35, "H161": -0.06, "mean of all atoms": 0.03}, "gap_eV": {"r²SCAN+rVV10": 1.4, "HSE06-D3(BJ)": 1.8}, "dipole_e_Å": 0.46}, {"state": "the path's start", "is": "a minimum", "energy_eV": -0.47, "lengths_Å": {"Ge160–Ge12": 3.86, "H161–Ge11": 1.92, "Ge160–H161": 1.6}}, {"state": "the saddle", "is": "a saddle", "energy_eV": 0.0, "lengths_Å": {"Ge160–Ge12": 2.99, "H161–Ge11": 1.67, "Ge160–H161": 1.83}, "angles_deg": {"H161–Ge160–Ge12": 74, "Ge160–H161–Ge11": 125}, "imaginary_wavenumber_per_cm": 190, "stiff_vibrations_per_cm": [1533, 2024, 2089, 2122, 2153, 2165], "bonded_neighbours_Å": {"Ge11": "H161 1.67, Ge23 2.45, Ge27 2.45, Ge12 2.52", "Ge12": "Ge24 2.49, Ge28 2.49, Ge11 2.52, Ge160 2.99", "Ge160": "H162 1.53, H163 1.55, H161 1.83, Ge159 2.41, Ge12 2.99", "H161": "Ge11 1.67, Ge160 1.83"}, "loewdin_charges_e": {"Ge11": 0.14, "Ge12": -0.16, "Ge160": 0.34, "H161": -0.04, "mean of all atoms": 0.03}, "gap_eV": {"r²SCAN+rVV10": 1.28, "HSE06-D3(BJ)": 1.64}, "dipole_e_Å": 0.41}, {"state": "the path's end", "is": "a minimum", "energy_eV": -2.02, "lengths_Å": {"Ge160–Ge12": 2.43, "H161–Ge11": 1.54, "Ge160–H161": 4.07}, "stiff_vibrations_per_cm": [2046, 2094, 2110, 2115, 2133, 2145], "bonded_neighbours_Å": {"Ge11": "H161 1.54, Ge23 2.45, Ge27 2.45, Ge12 2.50", "Ge12": "Ge160 2.43, Ge28 2.45, Ge24 2.45, Ge11 2.50", "Ge160": "H163 1.53, H162 1.53, Ge159 2.41, Ge12 2.43", "H161": "Ge11 1.54"}, "loewdin_charges_e": {"Ge11": 0.1, "Ge12": 0.01, "Ge160": 0.17, "H161": -0.02, "mean of all atoms": 0.03}, "gap_eV": {"r²SCAN+rVV10": 1.77, "HSE06-D3(BJ)": 2.16}, "dipole_e_Å": 0.22}]}, "structures": {"about": "Positions in Å of the reacting groups and the atoms that hold them, with the vacuum along +z. The slab is periodic in its plane, so two bonded atoms may be printed a cell apart. The minima and saddles are r²SCAN+rVV10's.", "the path's start": "Ge11 9.02 8.00 15.05; Ge12 11.47 8.00 15.75; Ge23 8.11 5.96 14.05; Ge24 11.88 6.11 14.13; Ge27 8.11 10.04 14.05; Ge28 11.88 9.89 14.14; Ge159 9.88 9.38 19.07; Ge160 8.48 7.64 18.16; H161 8.05 8.10 16.70; H162 9.15 6.29 17.97; H163 7.13 7.45 18.84; H164 11.16 8.76 19.61; H165 10.19 10.38 17.97; H166 9.10 10.05 20.19", "the saddle": "Ge11 8.90 8.00 15.13; Ge12 11.38 8.00 15.58; Ge23 8.10 5.96 14.05; Ge24 11.90 6.07 14.10; Ge27 8.10 10.05 14.05; Ge28 11.90 9.94 14.11; Ge159 11.52 8.88 19.12; Ge160 9.77 7.60 18.08; H161 8.57 8.00 16.76; H162 10.01 6.10 17.89; H163 8.47 7.74 18.90; H164 12.83 8.18 18.78; H165 11.51 10.28 18.51; H166 11.32 8.99 20.64", "the path's end": "Ge11 8.76 8.00 15.33; Ge12 11.27 7.99 15.36; Ge23 8.12 6.00 14.07; Ge24 11.88 6.00 14.06; Ge27 8.12 10.00 14.07; Ge28 11.88 9.99 14.07; Ge159 13.74 9.76 17.95; Ge160 12.22 7.92 17.59; H161 8.23 7.99 16.78; H162 12.97 6.60 17.75; H163 11.10 7.95 18.64; H164 14.97 9.32 18.74; H165 14.20 10.29 16.60; H166 13.05 10.89 18.71"}, "run_times": ["relaxations with the learned potential PET-MAD and D3(BJ) (158 atoms): 27 s on 8 vCPUs (Intel Xeon).", "search for the step's paths with the learned potential PET-MAD and D3(BJ) (166 atoms): 5,415 s on 16 vCPUs (AMD EPYC).", "r²SCAN+rVV10 relaxation in our DFT code, with the learned potential PET-MAD choosing the steps, 4 runs (158 to 166 atoms): 108 to 942 s each on 16 vCPUs (AMD EPYC, Intel Xeon).", "r²SCAN+rVV10 single point in our DFT code, with a search for lower electronic states, 7 runs (158 to 166 atoms): 263 to 523 s each on 16 vCPUs (AMD EPYC, Intel Xeon).", "r²SCAN+rVV10 relaxation of a molecule in our DFT code, with the learned potential PET-MAD choosing the steps (8 atoms): 21 s on 8 vCPUs (AMD EPYC).", "r²SCAN+rVV10 single point of a molecule in our DFT code, with a search for lower electronic states (8 atoms): 20 s on 8 vCPUs (AMD EPYC).", "r²SCAN+rVV10 search for saddles and their ends in our DFT code, with the learned potential PET-MAD choosing the steps (166 atoms): 2,965 s on 16 vCPUs (Intel Xeon).", "rev-vdW-DF2 single point of a molecule in our DFT code, with a search for lower electronic states (8 atoms): 14 s on 8 vCPUs (AMD EPYC).", "RPBE single point of a molecule in our DFT code, with a search for lower electronic states (8 atoms): 6 s on 8 vCPUs (AMD EPYC).", "HSE06-D3(BJ) single point of a molecule in our DFT code, with a search for lower electronic states (8 atoms): 18 s on 8 vCPUs (AMD EPYC).", "rev-vdW-DF2 single point in our DFT code, with a search for lower electronic states (158 atoms): 143 s on 16 vCPUs (AMD EPYC).", "RPBE single point in our DFT code, with a search for lower electronic states (158 atoms): 138 s on 16 vCPUs (AMD EPYC).", "HSE06-D3(BJ) single point in our DFT code, with a search for lower electronic states (158 atoms): 40 s on one H200.", "rev-vdW-DF2 single points on 3 structures in our DFT code, with a search for lower electronic states (166 atoms): 720 s on 16 vCPUs (AMD EPYC).", "RPBE single points on 3 structures in our DFT code, with a search for lower electronic states (166 atoms): 789 s on 16 vCPUs (Intel Xeon 6975P-C).", "HSE06-D3(BJ) single points on 3 structures in our DFT code, with a search for lower electronic states (166 atoms): 130 s on one H100.", "r²SCAN+rVV10 force constants by finite differences in our DFT code, 4 runs (158 to 166 atoms): 803 to 5,013 s each on 16 vCPUs (AMD EPYC, Intel Xeon).", "r²SCAN+rVV10 force constants by finite differences in our DFT code (8 atoms): 106 s on 8 vCPUs (AMD EPYC).", "single points of a molecule or a capped cluster in HSE06-D3(BJ), ωB97M-V, r²SCAN+rVV10, in a triple-zeta basis, in our DFT code, 2 runs (8 to 21 atoms): 7 to 26 s each on 8 vCPUs (AMD EPYC).", "single points of a molecule or a capped cluster in HSE06-D3(BJ), ωB97M-V, r²SCAN+rVV10, in a triple-zeta basis, in our DFT code, 3 runs (29 atoms): 33 to 44 s each on 16 vCPUs (AMD EPYC)."]}